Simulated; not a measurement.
{"formula": "InGe2NbO8", "space_group": "I-4m2", "property": "Pockels effect", "method": {"name": "r²SCAN perturbation theory for χ⁽²⁾, the Raman tensors, the Born charges and the vibrations at Γ, in a clamped cell at 0 K and at low optical frequency", "program": "The DFT code, with our own scripts for combining those by Veithen, Gonze and Ghosez's formula", "known_error": "In our tests on ten bulk crystals with gaps over 1.5 eV in r²SCAN, a main entry was typically 16% from the measured one and 0.6 to 1.3 times it, but three or four times off against films of AlN and GaN, and other entries were rougher."}, "notes": ["r is in Voigt's notation, with x, y and z along a, b and c. Symmetry gives the entries that aren't listed, and all change sign in the inverted crystal.", "Each largest value is over all polarisations of the light and directions of the field. The field's sense, which isn't given, is the one that makes r positive, and its parts' signs follow that.", "A field E changes the refractive index n by −n³rE/2.", "A direction in square brackets is a lattice vector's.", "The remaining notes are on the crystal's structure and ground state.", "In a wide-gap oxide of Ti, V, Nb, Ta, Mo or W, the gap in r²SCAN is typically 0 to 15% below the measured edge of absorption, by our tests."], "values": {"largest_r_pm_per_V": 4.24, "largest_n3r_pm_per_V": 42.2, "largest_n3r_over_the_permittivity_along_the_field_pm_per_V": 2.42, "of_the_largest_r": {"light_polarised": "along [101]", "field": "at θ = 84° from z and φ = 0° from x", "electrons_part_pm_per_V": 0.52, "ions_part_pm_per_V": 3.71, "clamped_permittivity_along_the_field": 17.5, "vibrations_that_give_most": [{"frequency_cm-1": 142, "part_pm_per_V": 1.12, "kinetic_energy": "43% on Ge, 29% on In and 20% on O"}, {"frequency_cm-1": 172, "part_pm_per_V": 0.97, "kinetic_energy": "86% on O and 11% on Ge"}, {"frequency_cm-1": 697, "part_pm_per_V": 0.57, "kinetic_energy": "87% on O and 12% on Ge"}]}, "r_pm_per_V": {"r51": -4.22, "r13": -0.81}, "electrons_parts_pm_per_V": {"r51": -0.49, "r13": -0.55}, "ions_parts_pm_per_V": {"r51": -3.73, "r13": -0.26}, "refractive_indices_for_light_polarised": {"across c": 2.092, "along c": 2.212}}, "structure": {"cell": {"a": 6.615, "c": 6.268}, "sites": [["In", "2a", 0, 0, 0], ["Ge", "2b", 0, 0, 0.5], ["Ge", "2c", 0, 0.5, 0.25], ["Nb", "2d", 0, 0.5, 0.75], ["O", "8i", 0.1987, 0, 0.3167], ["O", "8i", 0.3187, 0, 0.9527]], "relaxed_in": "r²SCAN", "starting_structure": "a calculated one from the Alexandria database"}, "ground_state": {"method": "r²SCAN", "program": "dft", "energy_above_hull_meV_per_atom": 97, "magnetic_order": "none"}, "notes_on_the_results": {"notes": ["The electrons' response keeps r²SCAN's own gap, which is about 3.7 eV on its k-mesh, though a mesh can miss the band edges. The cell is clamped, as above its acoustic resonances, so the part that a piezoelectric strain adds is left out.", "The product n³r is largest for about the same light and field as r.", "The ratio of n³r to the clamped permittivity along the field is largest for about the same light and field as r."]}, "run_times": {"this_property": ["r²SCAN DFPT Raman tensors and χ⁽²⁾ with their ground state (12 atoms, 3×3×3 k-mesh, 4×4×4 k-mesh for the density and further k-points of its own for the field's response): 33 s on 16 vCPUs (Intel Xeon).", "r²SCAN DFPT Γ-point phonons, permittivity and Born charges with their ground state (12 atoms, 4×4×4 k-mesh, further k-points of its own for the field's response): 20 s on 16 vCPUs (Intel Xeon).", "Together these used 14 vCPU-minutes."]}}